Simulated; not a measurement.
{"formula": "Rb2TiF6", "space_group": "P6_3mc", "property": "electronic permittivity and Born charges", "method": {"name": "HSE06 perturbation theory, with the ions held, on the structure from r²SCAN", "program": "dft", "known_error": "In our tests of HSE06 on 19 crystals without moments, the electronic permittivity was typically 2% from the measured one, and at worst 35% too low."}, "notes": ["The indices and the reflectance, at normal incidence, hold well below the gap and above the vibrations, and the polarisability is by Clausius and Mossotti's relation. A single permittivity is a mean over directions, and the single index and the reflectance follow from the mean electronic permittivity. The principal indices are listed lowest first, and the birefringence is their spread.", "Tensors have x along a and y in the plane of a and b, and a Born tensor is that of the atom at its site's listed position, with a row for each direction of the field. An element's sites are numbered in the structure's order.", "The structure's stability wasn't tested in HSE06.", "The remaining notes are on the crystal's structure and ground state.", "The gap of a halide in r²SCAN is typically 25 to 35% too narrow, by our tests."], "structure": {"cell": {"a": 5.999, "c": 9.617}, "sites": [["Rb", "2a", 0, 0, 0], ["Rb", "2b", "1/3", "2/3", 0.2256], ["Ti", "2b", "1/3", "2/3", 0.8399], ["F", "6c", 0.1818, 0.8182, 0.7347], ["F", "6c", 0.4787, 0.5213, 0.9556]], "relaxed_in": "r²SCAN", "starting_structure": "a calculated one from the Materials Cloud three-dimensional crystals database, as copied in the data set Massive Atomic Diversity"}, "values": {"electronic_permittivity": 2.14, "refractive_index": 1.46, "principal_refractive_indices": [1.452, 1.466, 1.466], "birefringence": 0.014, "reflectance_below_the_gap": 0.035, "electronic_polarisability_Å3_per_formula_unit": 9.83, "electronic_permittivity_tensor": [[2.15, 0, 0], [0, 2.15, 0], [0, 0, 2.11]], "born_charges_e": [{"site": "Rb1", "mean": 1.28, "tensor": [[1.31, 0, 0], [0, 1.31, 0], [0, 0, 1.24]]}, {"site": "Rb2", "mean": 1.23, "tensor": [[1.23, 0, 0], [0, 1.23, 0], [0, 0, 1.24]]}, {"site": "Ti", "mean": 4.23, "tensor": [[4.31, 0, 0], [0, 4.31, 0], [0, 0, 4.06]]}, {"site": "F1", "mean": -1.14, "tensor": [[-1.37, 0.32, -0.51], [0.32, -1.0, 0.29], [-0.5, 0.29, -1.05]]}, {"site": "F2", "mean": -1.11, "tensor": [[-1.26, 0.28, -0.4], [0.28, -0.93, 0.23], [-0.36, 0.21, -1.13]]}]}, "ground_state": {"method": "r²SCAN", "program": "dft", "energy_above_hull_meV_per_atom": 8, "magnetic_order": "none"}, "notes_on_the_results": {"notes": ["The remaining notes are on the crystal's structure and ground state.", "The crystal lies 8 meV per atom above another structure of this formula, one built by analogy with a form of Rb₂HfF₆, in space group P-3m1."]}, "run_times": {"this_property": ["HSE06 single point (18 atoms, 18 k-points): 17 s on 16 vCPUs (AMD EPYC).", "HSE06 DFPT permittivity and Born charges with their ground state (18 atoms, 18 k-points, further k-points of its own for the field's response): 47 s on 16 vCPUs (AMD EPYC).", "Together these used 17 vCPU-minutes."]}}